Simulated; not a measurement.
{"material": "amorphous Mg₀.₆La₀.₄O₁.₂ on monolayer MoS₂", "family": "amorphous insulators on monolayer channels", "design": {"channel": "MoS2", "host": "Mg", "guest": "La", "share": 0.4, "nitrogen": 0}, "what": "one cell of amorphous Mg₀.₆La₀.₄O₁.₂", "formula": "La20Mg30O60", "method": "Quenched from the melt with the learned potential PET-MAD, which also gave the vibrations, and relaxed with its cell in r²SCAN (our DFT code). The gap with vibrations is from one snapshot, so its difference from the gap at rest is noisy. A gap is at Γ. It passes over one filled level for every 20 anions, and up to as many empty ones that are spread over fewer than ten atoms. The optical permittivity is from r²SCAN in VASP.", "check_against_measurements": {"summary": "This method failed its check, against 20 barriers for holes by photoemission on MoS₂ and WS₂ of one or more layers. A change of insulator was 1.31 eV off (root mean square), where 0.5 was allowed and predicting no change gives 1.28. The values were 1.0 eV off, and the worst, one each of TiO₂ and ZnO, 2.5 eV. Three changes of channel on silica were 0.95 eV off, against 0.57. Six conduction edges by internal photoemission were from 0.4 eV too low to 1.4 eV too high. These figures are from before hydrogen was tethered to the anions in the melt. The channel's gap, which the barrier for electrons subtracts, is unchecked, as are the density, the permittivity and the bonds.", "properties": {}}, "caveats": ["By our own rule, a cell is partly crystallised if its cations' strongest Bragg peak is over half a perfect crystal's. Glassy ones have 0.15 to 0.4 of it, and some lie between.", "The hybrid's gaps of these glasses can miss those of real films by about 2 eV either way. Silica's is 9.9 eV against a measured 8.9 (Afanas'ev and Stesmans, 2000)."], "quench_ps": 13.8, "partly_crystallised": false, "density_g_cm3": 4.448, "optical_permittivity_zz": 3.447, "gap_ev": {"r2scan": 3.372, "hse06": 4.34, "dielectric_dependent_pbe0": 5.421, "dielectric_dependent_pbe0_with_vibrations": 5.387}, "cations": {"La": {"anions_around": 6.25, "median_bond_angstrom": 2.451}, "Mg": {"anions_around": 4.3, "median_bond_angstrom": 2.01}}, "largest_force_left_ev_angstrom": 0.026, "structure_from_learned_potential": {"lattice_angstrom": [[11.848, 0.0, 0.0], [0.0, 11.848, 0.0], [0.0, 0.0, 11.848]], "sites_fractional": [["O", 0.3054, 0.4138, 0.186], ["O", 0.02, 0.9704, 0.7233], ["O", 0.5291, 0.2363, 0.4181], ["Mg", 0.4079, 0.9937, 0.17], ["O", 0.1848, 0.6243, 0.3814], ["La", 0.3505, 0.5003, 0.4845], ["O", 0.8061, 0.3455, 0.5385], ["O", 0.5323, 0.3199, 0.1877], ["O", 0.9354, 0.4262, 0.738], ["Mg", 0.9242, 0.0292, 0.2685], ["O", 0.9129, 0.3808, 0.0058], ["La", 0.7197, 0.6832, 0.094], ["O", 0.0223, 0.9324, 0.1756], ["Mg", 0.4442, 0.7736, 0.0858], ["La", 0.8406, 0.824, 0.7417], ["Mg", 0.8455, 0.4977, 0.6031], ["La", 0.1924, 0.8835, 0.7976], ["Mg", 0.6764, 0.9527, 0.1941], ["La", 0.0752, 0.7082, 0.5616], ["Mg", 0.2001, 0.2507, 0.5684], ["La", 0.6392, 0.3928, 0.348], ["O", 0.7253, 0.2045, 0.9938], ["O", 0.1627, 0.3222, 0.7233], ["La", 0.687, 0.0995, 0.4465], ["O", 0.2837, 0.9208, 0.2523], ["O", 0.3401, 0.151, 0.187], ["O", 0.0302, 0.1642, 0.2452], ["O", 0.8996, 0.7294, 0.1303], ["O", 0.0021, 0.1541, 0.9647], ["O", 0.3463, 0.6449, 0.0957], ["O", 0.7718, 0.2585, 0.2998], ["La", 0.1416, 0.0698, 0.0836], ["Mg", 0.337, 0.6213, 0.7593], ["O", 0.1572, 0.8783, 0.4653], ["O", 0.9161, 0.8194, 0.5338], ["O", 0.7402, 0.6134, 0.649], ["Mg", 0.9542, 0.5751, 0.8372], ["Mg", 0.4958, 0.3761, 0.865], ["Mg", 0.7419, 0.0347, 0.9753], ["Mg", 0.2144, 0.6314, 0.992], ["Mg", 0.5901, 0.2728, 0.0457], ["O", 0.6083, 0.4283, 0.9782], ["O", 0.6447, 0.5603, 0.2363], ["O", 0.2319, 0.5434, 0.6474], ["O", 0.5386, 0.7973, 0.2233], ["Mg", 0.2915, 0.9743, 0.4169], ["O", 0.2598, 0.1298, 0.4704], ["La", 0.4212, 0.0655, 0.8797], ["Mg", 0.5512, 0.3247, 0.608], ["O", 0.7131, 0.9262, 0.354], ["O", 0.184, 0.2631, 0.0592], ["O", 0.4194, 0.5721, 0.3187], ["O", 0.2562, 0.7202, 0.8602], ["Mg", 0.0837, 0.4992, 0.3934], ["La", 0.0878, 0.3303, 0.9102], ["O", 0.6155, 0.0188, 0.8593], ["Mg", 0.4266, 0.1486, 0.5277], ["Mg", 0.687, 0.0828, 0.7216], ["La", 0.4812, 0.5089, 0.1162], ["O", 0.0287, 0.2141, 0.5664], ["O", 0.5748, 0.1533, 0.6232], ["O", 0.3791, 0.4821, 0.8403], ["Mg", 0.2703, 0.5763, 0.2315], ["Mg", 0.9033, 0.2714, 0.6568], ["O", 0.9978, 0.7005, 0.7387], ["Mg", 0.7578, 0.836, 0.4814], ["O", 0.3768, 0.3098, 0.6064], ["O", 0.5468, 0.0391, 0.2506], ["O", 0.3681, 0.9443, 0.7339], ["Mg", 0.8902, 0.8895, 0.0715], ["La", 0.196, 0.2762, 0.2797], ["O", 0.4502, 0.9272, 0.0204], ["O", 0.8716, 0.9433, 0.9097], ["La", 0.6197, 0.6036, 0.8185], ["O", 0.8293, 0.1698, 0.7592], ["O", 0.1822, 0.3777, 0.4528], ["Mg", 0.0866, 0.4492, 0.6457], ["La", 0.1341, 0.8012, 0.2673], ["La", 0.9357, 0.2832, 0.4036], ["Mg", 0.5438, 0.8943, 0.3586], ["La", 0.0254, 0.0124, 0.5378], ["La", 0.5202, 0.8647, 0.6413], ["La", 0.8746, 0.2313, 0.1218], ["O", 0.6022, 0.7493, 0.4641], ["O", 0.8873, 0.0812, 0.4204], ["O", 0.0185, 0.4178, 0.2678], ["Mg", 0.5912, 0.8622, 0.9313], ["La", 0.9788, 0.5473, 0.1106], ["O", 0.9933, 0.5272, 0.5268], ["O", 0.6455, 0.7947, 0.7883], ["Mg", 0.5998, 0.6159, 0.5647], ["O", 0.083, 0.5343, 0.9404], ["O", 0.8163, 0.0376, 0.1436], ["O", 0.7064, 0.8761, 0.0506], ["O", 0.6105, 0.3864, 0.7504], ["La", 0.769, 0.3577, 0.8668], ["Mg", 0.4815, 0.187, 0.2701], ["O", 0.472, 0.6621, 0.6667], ["O", 0.5544, 0.6953, 0.9856], ["O", 0.7157, 0.9507, 0.6075], ["Mg", 0.3434, 0.2825, 0.0834], ["O", 0.4472, 0.2515, 0.96], ["O", 0.5522, 0.4692, 0.5089], ["Mg", 0.3031, 0.399, 0.7239], ["Mg", 0.5508, 0.669, 0.324], ["Mg", 0.9447, 0.0693, 0.8355], ["O", 0.2307, 0.0166, 0.9236], ["O", 0.4526, 0.9732, 0.4741], ["O", 0.8045, 0.5934, 0.913], ["O", 0.1375, 0.6435, 0.1475]]}, "structure_after_r2scan": {"lattice_angstrom": [[11.719, -0.038, -0.003], [-0.038, 11.867, -0.081], [-0.003, -0.081, 11.993]], "sites_fractional": [["O", 0.3013, 0.4179, 0.1814], ["O", 0.0209, 0.9757, 0.7205], ["O", 0.5218, 0.2362, 0.4135], ["Mg", 0.4037, 0.9901, 0.1723], ["O", 0.1881, 0.6255, 0.3854], ["La", 0.3561, 0.5074, 0.4904], ["O", 0.7985, 0.3434, 0.5423], ["O", 0.5196, 0.3129, 0.1805], ["O", 0.9349, 0.4272, 0.7401], ["Mg", 0.9148, 0.0269, 0.2722], ["O", 0.9118, 0.3834, 0.0155], ["La", 0.7229, 0.6732, 0.0769], ["O", 0.0199, 0.9313, 0.1808], ["Mg", 0.4503, 0.773, 0.0846], ["La", 0.8381, 0.8246, 0.7366], ["Mg", 0.8414, 0.4963, 0.6059], ["La", 0.1852, 0.8784, 0.7999], ["Mg", 0.6709, 0.9428, 0.1896], ["La", 0.0719, 0.7092, 0.5621], ["Mg", 0.2037, 0.2554, 0.5698], ["La", 0.6293, 0.3931, 0.3436], ["O", 0.7228, 0.2007, 0.9928], ["O", 0.1656, 0.3245, 0.7286], ["La", 0.682, 0.1013, 0.4441], ["O", 0.2901, 0.9144, 0.2644], ["O", 0.3328, 0.1462, 0.1862], ["O", 0.0238, 0.1663, 0.2452], ["O", 0.9012, 0.7257, 0.1204], ["O", 0.9982, 0.157, 0.9643], ["O", 0.351, 0.6457, 0.0991], ["O", 0.7661, 0.2598, 0.3015], ["La", 0.1335, 0.0716, 0.0838], ["Mg", 0.3348, 0.6256, 0.759], ["O", 0.1601, 0.8759, 0.4736], ["O", 0.9161, 0.8197, 0.5334], ["O", 0.7421, 0.6197, 0.645], ["Mg", 0.9576, 0.5793, 0.8389], ["Mg", 0.4978, 0.372, 0.8615], ["Mg", 0.7411, 0.0314, 0.9735], ["Mg", 0.217, 0.6342, 0.9971], ["Mg", 0.5864, 0.269, 0.042], ["O", 0.6076, 0.4237, 0.9784], ["O", 0.6503, 0.5571, 0.228], ["O", 0.2294, 0.5445, 0.6505], ["O", 0.5467, 0.7969, 0.2196], ["Mg", 0.2959, 0.9712, 0.4269], ["O", 0.2575, 0.1211, 0.4894], ["La", 0.4177, 0.0583, 0.8846], ["Mg", 0.5623, 0.3298, 0.6081], ["O", 0.7188, 0.9294, 0.3498], ["O", 0.1835, 0.2639, 0.0585], ["O", 0.4278, 0.5674, 0.321], ["O", 0.2563, 0.7197, 0.8653], ["Mg", 0.0882, 0.4988, 0.4003], ["La", 0.0871, 0.3306, 0.9127], ["O", 0.6136, 0.0158, 0.8556], ["Mg", 0.4265, 0.1542, 0.5319], ["Mg", 0.6856, 0.0848, 0.7203], ["La", 0.4808, 0.5073, 0.1125], ["O", 0.0292, 0.2253, 0.5679], ["O", 0.579, 0.1584, 0.6191], ["O", 0.3917, 0.489, 0.8338], ["Mg", 0.2755, 0.5806, 0.2367], ["Mg", 0.8986, 0.2721, 0.6577], ["O", 0.0012, 0.7065, 0.7431], ["Mg", 0.7595, 0.8417, 0.4782], ["O", 0.3816, 0.3161, 0.6075], ["O", 0.5446, 0.0358, 0.2507], ["O", 0.3641, 0.9408, 0.7358], ["Mg", 0.8884, 0.8872, 0.0701], ["La", 0.1903, 0.2859, 0.2734], ["O", 0.4527, 0.9264, 0.0243], ["O", 0.8744, 0.9416, 0.9079], ["La", 0.6118, 0.6005, 0.8071], ["O", 0.8291, 0.1702, 0.7603], ["O", 0.1904, 0.3784, 0.4519], ["Mg", 0.0843, 0.4471, 0.6491], ["La", 0.1339, 0.8043, 0.274], ["La", 0.9314, 0.2858, 0.4076], ["Mg", 0.5444, 0.8932, 0.3569], ["La", 0.034, 0.021, 0.5394], ["La", 0.5187, 0.8666, 0.6389], ["La", 0.8684, 0.2291, 0.1244], ["O", 0.6053, 0.7514, 0.4571], ["O", 0.889, 0.0845, 0.4252], ["O", 0.0208, 0.42, 0.2737], ["Mg", 0.5916, 0.8582, 0.9262], ["La", 0.9848, 0.5458, 0.1172], ["O", 0.9916, 0.5225, 0.5292], ["O", 0.6419, 0.7927, 0.7826], ["Mg", 0.6039, 0.6219, 0.5571], ["O", 0.0843, 0.5354, 0.9446], ["O", 0.8129, 0.0351, 0.1417], ["O", 0.7076, 0.8701, 0.0446], ["O", 0.6176, 0.3886, 0.7515], ["La", 0.7731, 0.3592, 0.8725], ["Mg", 0.4771, 0.1818, 0.2681], ["O", 0.4662, 0.6618, 0.654], ["O", 0.553, 0.6934, 0.9777], ["O", 0.7127, 0.9507, 0.6064], ["Mg", 0.3466, 0.2789, 0.0861], ["O", 0.4422, 0.2494, 0.9544], ["O", 0.5599, 0.4707, 0.509], ["Mg", 0.3058, 0.4045, 0.7235], ["Mg", 0.5598, 0.6687, 0.3165], ["Mg", 0.9439, 0.0701, 0.8349], ["O", 0.2264, 0.0072, 0.9305], ["O", 0.46, 0.9747, 0.4758], ["O", 0.8001, 0.5869, 0.9031], ["O", 0.1421, 0.6486, 0.1533]]}, "run_times": ["r²SCAN and HSE06 on the channel in our DFT code, 2 runs (3 to 12 atoms): 8 to 30 s each on 16 vCPUs (AMD EPYC, Intel Xeon).", "melt, quench and vibrations of the glass with PET-MAD, 6 runs (110 atoms): 2,169 to 2,348 s each on 4 vCPUs (AMD EPYC).", "r²SCAN relaxation of the glass in our DFT code, 6 runs (110 atoms): 108 to 551 s each on 16 vCPUs (AMD EPYC).", "levels of the glass in our DFT code, once with HSE06 and twice with dielectric-dependent PBE0, 6 runs (110 atoms): 311 to 497 s each on 16 vCPUs (AMD EPYC).", "melt and quench of the film with PET-MAD, 16 runs (133 atoms): 768 to 2,721 s each on 4 vCPUs (AMD EPYC, Intel Xeon).", "relaxation of the sheet on the film with PET-MAD and D3, 16 runs (169 atoms): 259 to 857 s each on 4 vCPUs (AMD EPYC, Intel Xeon).", "r²SCAN+rVV10 relaxation of the stack in our DFT code, 16 runs (169 atoms): 80 to 221 s each on 16 vCPUs (AMD EPYC, Intel Xeon)."]}